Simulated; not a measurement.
{"property": "migration barrier, by several methods", "host": "Sc2O3", "host_structure": "bixbyite", "defect": "interstitial C", "charge": -2, "unpaired_electrons": 0, "definition": "The highest point of the lowest path that was found on which the guest can travel without end in at least one direction, counted from the defect's lowest form (a form is a relaxed local minimum), at a fixed charge and spin. As for diffusion in equilibrium, the path needn't pass through that form, though a guest that starts there has to get out of it first. The guest may take a host atom's site while that atom stays beside it (within 3.3 Å for the lowest form, unless the path has a lower one, and about 4.7 Å on the way, or 0.3 Å more in the larger cell). It leaves out the energy to form the defect, and any trapping at others. That path is r²SCAN's, for travel in all three dimensions, to within about 0.05 eV. A rough first look in r²SCAN tried the charges +4, +2, 0 and −2. This one was taken as the lowest of those over part of the gap. It needn't be the stable one at a given Fermi level.", "in_every_method": "The structures are r²SCAN's, in fixed supercells on the host's r²SCAN lattice, and the other methods' values are at those. A method shares the doubts of those that it builds on. There is no zero-point, thermal or spin–orbit term, and the two functionals have no added dispersion term. The values are for supercells with no spin polarisation, and a state with opposite moments on two parts of the defect can be lower. A charged cell has a uniform background, and no correction, which would nearly cancel in a barrier.", "check_against_measurements": "The only measured barriers of interstitials in oxides were of H, Li and He in TiO₂, SnO₂ and In₂O₃. The methods agreed far better with each other than with those. The search can miss a lower form or path, which no later method would mend, and a measured barrier can include trapping or be along a harder direction.", "methods": [{"method": "r²SCAN", "program": "dft", "how": "Plane-wave PAW DFT, on the host's r²SCAN lattice, with the supercell fixed and all atoms free. Forms were relaxed from many starts and joined by climbing-image elastic bands, in r²SCAN at 420 eV, in 80 sites with one mean-value k-point. The search then went on from its low forms and hops in 320 sites with the Γ point. In all it took 117 relaxations and 89 bands in r²SCAN. r²SCAN's barrier is from single points on the deciding structures, at 520 eV with one mean-value k-point. Those runs were made earlier, and aren't among the times below.", "known_error": "It missed 5 measured barriers in oxides by 0.42 eV on average (at worst 1.16 too low).", "barrier_eV": 1.96}, {"method": "HSE06", "program": "dft", "how": "r²SCAN's value, plus the change from r²SCAN to HSE06 in self-consistent single points, in 80 sites at 520 eV with one mean-value k-point.", "known_error": "It missed 5 measured barriers in oxides by 0.44 eV on average (at worst 1.17 too low).", "barrier_eV": 2.07}, {"method": "RPA+ on r²SCAN's orbitals", "program": "dft", "how": "r²SCAN's value, plus the change from r²SCAN to exact exchange with random-phase correlation and a local short-range correction, evaluated once on r²SCAN's orbitals. That is for the whole cell of 80 sites at 500 eV, without the cores' correlation, at the one k-point (½, ½, 0).", "known_error": "It missed 5 measured barriers in oxides by 0.47 eV on average (at worst 1.16 too low). Another k-point moved its change by up to 0.24 eV in a test with a small gap, and by 0.03 or less in four others.", "barrier_eV": 1.73, "each_run_with_its_scf": ["18.8 minutes on 32 vCPUs, with 20 GiB", "17.2 minutes on 32 vCPUs, with 20 GiB"]}, {"method": "RPA+ on HSE06's orbitals", "program": "dft", "how": "HSE06's value, plus the change from HSE06 to exact exchange with random-phase correlation and a local short-range correction, evaluated once on HSE06's orbitals. That is for the whole cell of 80 sites at 500 eV, without the cores' correlation, at the one k-point (½, ½, 0).", "known_error": "It missed 5 measured barriers in oxides by 0.47 eV on average (at worst 1.16 too low). Other k-points moved its change by up to 0.05 eV in five hops in Si and Ge.", "barrier_eV": 1.78, "each_run_with_its_scf": ["18.2 minutes on 32 vCPUs, with 22 GiB", "19.4 minutes on 32 vCPUs, with 22 GiB"]}, {"method": "CCSD(T) embedded in RPA+", "program": "dft", "how": "The value in RPA+ on HSE06's orbitals, plus the change when coupled cluster with singles, doubles and perturbative triples replaces it for 78 electrons on and around 1 C, 2 O and 7 Sc, in the same cell and at the same k-point. It keeps about 8 to 11 virtual natural orbitals for each occupied one, with an MP2 correction for more. The rest of the crystal stays in RPA+.", "known_error": "It missed 5 measured barriers in oxides by 0.46 eV on average (at worst 1.13 too low). A larger region or more virtual orbitals moved it by up to 0.03 eV in five simple closed-shell hops.", "barrier_eV": 1.78, "each_run_with_its_scf_and_rpa": ["82.5 minutes on 32 vCPUs, with 36 GiB", "77.8 minutes on 32 vCPUs, with 36 GiB"]}], "warnings_in_those_runs": {"correlation_precision": "With these settings, the correlated method runs partly below double precision."}, "structures": {"about": "r²SCAN's places in the smaller cell, in Å, of the atoms near the change, at the minimum and then at the saddle, where like atoms are paired by nearness. The saddle needn't lie beside the minimum, so the arrows needn't show a single hop, and an atom's periodic image may be nearer to the guest than the place that is shown. A star marks CCSD(T)'s region.", "unit_cell_ang": [[9.835, 0.0, 0.0], [0.0, 9.835, 0.0], [0.0, 0.0, 9.835]], "supercell_ang": [[0.0, 9.835, 0.0], [9.835, 0.0, 0.0], [0.0, 0.0, -9.835]], "atoms": ["C* 0.00 0.00 0.00 → -1.24 -0.97 -1.60", "O* -0.48 -1.14 -0.70 → -0.18 0.14 -0.10", "Sc* -1.69 -1.03 0.90 → -1.67 -1.09 0.69", "Sc* 1.18 1.42 0.81 → 1.17 1.50 0.82", "Sc* 1.28 -0.64 -1.62 → 1.11 -0.65 -1.64", "Sc* -1.22 1.44 -1.23 → -1.33 1.41 -1.31", "O* -2.39 -2.01 -3.11 → -2.31 -2.08 -3.09", "Sc* -0.85 -0.96 -4.06 → -0.82 -0.85 -3.89", "Sc* -3.72 -1.35 -1.56 → -3.60 -1.29 -1.56", "Sc* -1.18 -3.29 -1.90 → -1.15 -3.34 -1.89", "O 0.37 -2.15 -2.83 → 0.61 -2.15 -2.89", "O -2.49 -2.64 -0.44 → -2.50 -2.81 -0.39", "O -0.16 0.59 -2.82 → 0.01 0.87 -2.81", "O -2.85 0.18 -0.49 → -3.09 0.21 -0.31", "O 0.25 2.82 -0.55 → 0.25 2.79 -0.55", "O -0.13 -2.12 1.85 → -0.11 -2.04 1.75", "O 2.74 0.55 -0.46 → 2.56 0.55 -0.44", "O 2.20 -2.17 -0.55 → 2.12 -2.13 -0.53", "O -2.37 0.56 2.20 → -2.30 0.55 2.21", "Sc 1.17 -3.39 0.83 → 1.21 -3.42 0.86", "O 2.22 0.20 2.31 → 2.11 0.20 2.23", "O -0.19 2.45 2.16 → -0.20 2.44 2.13", "O -0.18 -4.35 -0.43 → -0.15 -4.37 -0.42"]}, "run_times": ["r²SCAN single point, in the DFT code, 2 runs (81 atoms): 10 to 12 s each on 16 vCPUs (AMD EPYC).", "HSE06 single point, in the DFT code, 2 runs (81 atoms): 52 to 54 s each on 16 vCPUs (AMD EPYC).", "RPA+ single point on r²SCAN's orbitals, in the DFT code, 2 runs (81 atoms): 1,035 to 1,131 s each on 32 vCPUs (AMD EPYC).", "RPA+ single point on HSE06's orbitals, in the DFT code, 2 runs (81 atoms): 1,095 to 1,166 s each on 32 vCPUs (AMD EPYC).", "CCSD(T) within RPA+ single point on HSE06's orbitals, in the DFT code, 2 runs (81 atoms): 4,672 to 4,953 s each on 32 vCPUs (AMD EPYC)."]}